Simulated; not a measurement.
{"formula": "HgAsP", "space_group": "R3m", "property": "second-order optical susceptibility", "method": {"name": "r²SCAN perturbation theory to third order, for the electrons at low frequency with the ions held, on the structure from r²SCAN+rVV10", "program": "The DFT code, with our own scripts for the figures over directions", "known_error": "In our tests on CdTe, ZnGeP₂, GaAs and ZnO, whose gaps in r²SCAN are under 1.5 eV, the largest entries were 1.2, 1.2, 1.35 and 3.2 times those measured with infrared light (ZnO's by Zu et al., arXiv:2304.14532), and a smaller entry was far rougher."}, "notes": ["The response has local fields but no excitons, and keeps r²SCAN's own gap, which is about 1.0 eV on its k-mesh, though a mesh can miss the band edges.", "d is half of χ⁽²⁾, in Voigt's notation with x along a and z along c. Symmetry, and Kleinman's at low frequency, gives the entries that aren't listed, and all change sign in the inverted crystal.", "A powder's d is Kurtz and Perry's root mean square over orientations, which ignores phase matching. The largest d is a size, without its sign.", "The tests that give the known error had no compound of Hg.", "The values leave out spin–orbit coupling.", "The remaining notes are on the crystal's structure and ground state.", "Without spin–orbit coupling, a narrow gap in r²SCAN+rVV10 of a compound of Sb, Te, Hg or Tl can be too wide as well as too narrow."], "structure": {"cell": {"a": 3.414, "c": 22.035}, "sites": [["Hg", "3a", 0, 0, 0], ["As", "3a", 0, 0, 0.4755], ["P", "3a", 0, 0, 0.2016]], "relaxed_in": "r²SCAN+rVV10", "starting_structure": "a calculated one from the Alexandria database"}, "values": {"powder_d_pm_per_V": 91.5, "largest_d_with_pump_and_harmonic_polarised_alike_pm_per_V": 137, "light_polarised_for_that_d": "at θ = 72° from z and φ = 30° from x", "d_pm_per_V": {"d22": -108, "d33": -64.5, "d31": 55.1}, "refractive_indices_for_light_polarised": {"across c": 3.841, "along c": 3.247}, "miller_ratio_pm_per_V": 0.049}, "ground_state": {"method": "r²SCAN+rVV10", "program": "dft", "energy_above_hull_meV_per_atom": 62, "magnetic_order": "none"}, "notes_on_the_results": {"notes": ["Miller's ratio is the powder's d over the cube of the mean linear susceptibility. The run bounds its own numerical error at 0.94 pm/V in an entry of d."]}, "run_times": {"this_property": ["r²SCAN DFPT Raman tensors and χ⁽²⁾ with their ground state (3 atoms, 121 k-points, 800-point k-mesh for the density and further k-points of its own for the field's response): 1.8 min on 16 vCPUs (AMD EPYC)."]}}